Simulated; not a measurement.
{"formula": "MgZnSn2As4", "space_group": "I-4", "property": "surface energy and band edges", "of": {"face": "(1 0 1)", "terminations": ["half a plane of As, with Zn at 0.63 Å, As at 1.25 Å and Sn at 1.96 Å beneath it as cut", "half a plane of As, with Mg at 0.69 Å beneath it as cut"]}, "method": {"name": "r²SCAN+rVV10 on a slab, with HSE06 for the band edges that are marked so", "program": "dft", "known_error": "In our tests on ten faces, ionisation energies were on average 0.4 eV off in HSE06 and 0.8 in r²SCAN, and up to 1.1 and 1.7 too low (MgO), and seven faces' affinities 0.3 and 0.4 eV off on average, and up to 0.9 and 1.2; the surface energy is untested."}, "notes": ["The cut leaves half of one plane on each side, and a face that ends in a whole plane can have very different values.", "The slab's two sides differ, so its energy and stress are their means, and any pair of numbers is in the order of the terminations.", "The slab is bare and stoichiometric. A learned potential (PET-OMat) chose its cut and starting positions, from which r²SCAN+rVV10 relaxed it, with its middle held. A reconstruction may have been missed.", "The values leave out spin–orbit coupling."], "caution": "Some of these results are doubtful; see the notes after them.", "values": {"mean_surface_energy_J_per_m2": 0.86, "ionisation_energy_eV": [4.91, 4.54], "electron_affinity_eV": [4.27, 3.9], "ionisation_energy_hse06_eV": [5.02, 4.69], "electron_affinity_hse06_eV": [4.04, 3.72], "mean_tensile_surface_stress_averaged_over_directions_N_per_m": 1.8, "outer_atoms_move_out_from_slab_middle_A": [{"As": -0.25}, {"As": -0.19}]}, "structure": {"cell": {"a": 5.942, "c": 11.848}, "sites": [["Mg", "2a", 0, 0, 0], ["Zn", "2c", 0, 0.5, 0.25], ["Sn", "2b", 0, 0, 0.5], ["Sn", "2d", 0, 0.5, 0.75], ["As", "8g", 0.2376, 0.2593, 0.1288]], "relaxed_in": "r²SCAN+rVV10", "starting_structure": "a calculated one from the Open Quantum Materials Database", "slab": {"atoms": 64, "thickness_A": 21.2, "surface_cell": {"a": 7.26, "b": 11.11, "gamma": 102.5}}}, "ground_state": {"method": "r²SCAN+rVV10", "program": "dft", "energy_above_hull_meV_per_atom": 8, "magnetic_order": "none"}, "notes_on_the_results": {"notes": ["Relaxing forms new As–As bonds of 2.55 Å.", "It moves As atoms by up to 1.1 Å, so the values are of a face that has rearranged, and may no longer end as it was cut.", "The cut breaks 3.8 Mg–As (2.59 Å), 3.8 Zn–As (2.47 Å) and 2.5 Sn–As (2.61 to 2.62 Å) bonds per nm², for the two new faces together.", "Another cut of this face gives 0.96 J/m², as the mean of its two sides.", "Another cut of this face gives 0.91 J/m², as the mean of its two sides.", "The remaining notes are on the crystal's structure and ground state.", "At its size, the gap in r²SCAN+rVV10 is typically 20 to 40% too narrow, by our tests, and can be under half the real one."]}, "run_times": {"this_property": ["The learned potential PET-OMat, first guess at the structure, which DFT may not use (8 atoms): 9 s on 4 vCPUs (Intel Xeon).", "The learned potential PET-OMat, screening and relaxations of candidate slabs, 3 runs (at most 128 atoms): from 44 s (1 face) to 4.1 min (14 faces) on 16 vCPUs (AMD EPYC), summing to 6.1 min.", "r²SCAN+rVV10 single point, 28 runs: from 19 s (24 atoms, 9 k-points, cell with vacuum) to 5.7 min (64 atoms, 40 k-points, cell with vacuum) on 16 vCPUs (AMD EPYC), summing to 42 min.", "r²SCAN+rVV10 single point, 3 runs: from 10 s (8 atoms, 128 k-points) to 37 s (16 atoms, 90 k-points) on 4 vCPUs, summing to 74 s.", "r²SCAN+rVV10 relaxation in a fixed cell, 10 runs (cell with vacuum): from 42 s (24 atoms, 16 k-points, 6 steps) to 5.6 min (64 atoms, 20 k-points, 8 steps) on 16 vCPUs, summing to 20 min.", "r²SCAN+rVV10 relaxation in a fixed cell, 2 runs (48 atoms, cell with vacuum): 7 s (8 k-points, 7 steps) and 8 s (20 k-points, 5 steps) on one H100 GPU.", "r²SCAN+rVV10 single point with band energies, 3 runs (cell with vacuum): from 80 s (40 atoms, 16 k-points, bands at 20 k-points) to 3.9 min (64 atoms, 15 k-points, bands at 22 k-points) on 16 vCPUs (AMD EPYC), summing to 8.4 min.", "r²SCAN+rVV10 single point with band energies, 2 runs (8 atoms, bands at 1 k-point): 10 s (75 k-points) and 24 s (5×5×5 k-mesh) on 4 vCPUs.", "HSE06 single point with band energies (8 atoms, 75 k-points, bands at 1 k-point): 38 s on 16 vCPUs (Intel Xeon).", "HSE06 single point, 3 runs (cell with vacuum): from 9.0 min (24 atoms, 9 k-points) to 2.6 h (48 atoms, 6 k-points) on 16 vCPUs, summing to 2.9 h.", "HSE06 single point, 2 runs (48 atoms, 6 k-points, cell with vacuum): 34 to 38 min each on 32 vCPUs (AMD EPYC).", "Together these used 107 vCPU-hours and 15 s of an H100.", "These runs were for 5 cuts of its faces together."]}}